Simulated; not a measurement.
{"formula": "K3NpSb2Te6", "space_group": "C2/m", "property": "effective masses", "method": {"name": "r²SCAN+rVV10 without spin–orbit coupling or phonons, as the bare bands' conductivity masses, averaged over each edge's carriers at 300 K", "program": "The DFT code and BoltzTraP2 26.3.1"}, "notes": ["A carrier's mass is the harmonic mean over directions.", "The distance to the next band is the least at one k-point, among the states within 0.1 eV of the edge.", "The masses are averaged over magnetic domains.", "The moments are held in their order, which a real crystal may have lost at 300 K. Another order, even of nearly the same energy, can halve or double a heavy mass.", "Values are capped at 50 mₑ. A heavier mass is only rough, and the interpolation's noise can make it far too light.", "In reality an actinide's 5f bands are much changed by spin–orbit coupling and by correlation, which are left out, so the figures for any edge that is made of them are only a rough guide.", "The remaining notes are on the crystal's structure and ground state.", "A partly filled 5f shell has several states in r²SCAN, and a calculation can end in one that is up to 0.1 eV per atom above the lowest, with another gap and another ranking of the magnetic orders.", "The ground state's moments on neptunium are the spins alone, without the orbital moments that spin–orbit coupling brings. The real moments on neptunium, and their order, may be quite different, or they may vanish.", "With moments on an open 5f shell, the gap in r²SCAN+rVV10 was typically one to two thirds of HSE06's in our tests, both without spin–orbit coupling, which may narrow them.", "With spin–orbit coupling a gap in r²SCAN+rVV10 is usually too narrow, so it needn't be nearer the real one than the gap without.", "r²SCAN+rVV10 can choose the wrong magnetic order, or give one to a crystal that really has none."], "caution": "Some of these results are doubtful; see the notes after them.", "values": {"electron_mass_mₑ": 0.66, "electron_masses_by_direction_mₑ": {"along b": 0.44, "along a": 0.46, "normal to the ab plane": 12}, "electron_density_of_states_mass_mₑ": 1.2, "effective_density_of_conduction_states_at_300_K_per_cm3": 3.2e+19, "distance_to_the_next_conduction_band_of_its_spin_eV": 0.11, "hole_mass_mₑ": 38, "hole_masses_by_direction_mₑ": {"at 2° from the normal to the ab plane": 22, "along b": 39, "at 2° from a": "over 50"}, "hole_density_of_states_mass_mₑ": 12, "effective_density_of_valence_states_at_300_K_per_cm3": 1e+21, "distance_to_the_next_valence_band_of_its_spin_eV": 0.04}, "structure": {"cell": {"a": 7.801, "b": 13.513, "c": 8.543, "beta": 107.74}, "sites": [["K", "2a", 0, 0, 0], ["K", "4g", 0, 0.335, 0], ["Np", "2d", 0, 0.5, 0.5], ["Sb", "4h", 0, 0.167, 0.5], ["Te", "4i", 0.23, 0, 0.7115], ["Te", "8j", 0.241, 0.3296, 0.7119]], "relaxed_in": "r²SCAN+rVV10", "starting_structure": "a calculated one from the Alexandria database"}, "ground_state": {"method": "r²SCAN+rVV10", "program": "dft", "energy_above_hull_meV_per_atom": 6, "magnetic_order": "antiferromagnetic"}, "notes_on_the_results": {"notes": ["Holes: 22.5 mₑ at 2° from the normal to the ab plane, 38.6 along b and 110 at 2° from a, with a harmonic mean of 37.6. Their density-of-states mass, with all bands and valleys, is 11.8 mₑ. At the edge's own wavevector, the next band of its spin lies 0.11 eV lower. Among the states within 0.1 eV of the edge, that vertical distance falls to about 0.04 eV.", "The magnetic cell is twice as large as the crystal's primitive cell. That folds the bands, so the next band can be the same one, brought from another wavevector.", "The remaining notes are on the crystal's structure and ground state.", "The spins lie 7.8 Å or more apart and hardly couple, so they would be paramagnetic at all but the lowest temperatures.", "The ground state's band edges weren't searched for again with spin–orbit coupling, so its gap with that may be too wide."], "on_the_method": {"known_error": "We have no test on magnets or on bands as narrow as its holes', whose masses depend strongly on the functional, and whose real carriers often hop as small polarons."}}, "run_times": {"this_property": ["r²SCAN+rVV10 single point with band energies, 5 runs (24 atoms, 48 k-points, spin-polarised): from 5.7 min (bands at 263 k-points) to 17 min (bands at 298 k-points) on 16 vCPUs, summing to 58 min.", "BoltzTraP2, band interpolation and Boltzmann transport (24 atoms, 22 bands, 567 irreducible k-points): 10 s on 4 vCPUs (AMD EPYC).", "Together these used 15 vCPU-hours."]}}